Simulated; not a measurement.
{"formula": "CrSbS", "space_group": "P2_13", "property": "lattice thermal conductivity", "of": {"temperature_K": 600}, "method": {"name": "the phonons' Boltzmann equation with three-phonon, four-phonon and isotope scattering but none by spins, and wave-like tunnelling between branches, on forces from r²SCAN", "program": "The DFT code, phono3py 4.13 and FourPhonon 1.3, with our own scripts for the force constants", "known_error": "In our test of r²SCAN near 300 K on 44 crystals that are bonded in three dimensions, it lay typically 13% above single crystals' measured values and 50% above polycrystals', and one in ten was off by a factor of 2. None of those was a metal or a magnet, or held hydrogen."}, "notes": ["The crystal is taken as perfectly ordered, and any mixing of its elements on one kind of site, as in a solid solution, would usually lower the conductivity, and greatly if their masses differ widely.", "The conductivity is a mean over directions, for the perfect lattice as it is at 0 K, whether or not that survives to this temperature.", "The force constants were fitted to the forces in 90 randomly displaced supercells, with Born charges found by perturbation theory with PBEsol+U, on the crystal as relaxed in that, with a U of 2.8 eV on Cr.", "The forces are those of the ferromagnetic state that was calculated, at 0 K. Heat that the spins carry is left out, and so is their scattering of phonons. That scattering would lower the lattice's part, above all where the spins are disordered. In our test at 300 K, MnF₂, MnO and MnTe, and NiO and Fe₂O₃ with a U, came out at 0.7 to 1.4 times their measured conductivities, but Cr₂O₃ at 3.4 times.", "The strongest bonds set the cubic forces' share, which says little of a loosely held atom.", "The carriers' medians are weighted by the heat that each mode carries, and that of the free path needn't be the product of the other two. These medians follow whichever modes still carry the heat, so more scattering can raise them.", "Branches are counted from the lowest at each wavevector.", "The phonons' mesh has 729 wavevectors, and a listed mode's share of the heat is that of all its equivalent wavevectors together. The modes nearest Γ also stand for the longer waves that the mesh misses, so their shares, and those of the lowest frequencies, depend on the mesh.", "Tunnelling between branches is in the conductivity, and is left out of the shares of the heat and of the medians.", "The heat capacity and the diffusivity too are the vibrations' alone.", "Wavevectors q are in the reciprocal axes of the conventional cell.", "The values leave out spin–orbit coupling.", "The remaining notes are on the crystal's structure and ground state.", "r²SCAN can choose the wrong magnetic order, or give one to a crystal that really has none."], "caution": "The crystal's structure or ground state is in some doubt; see the notes after the results.", "values": {"conductivity_W_per_m_K": 5.6, "isotopically_pure_conductivity_W_per_m_K": 5.6, "conductivity_in_100_nm_grains_W_per_m_K": 3.6, "frequency_below_which_heat_is_carried_in_100_nm_grains_cm-1": {"50%": 67, "90%": 108}, "percent_of_heat_by_the_lowest_three_branches_in_100_nm_grains": 79, "lattice_thermal_diffusivity_mm2_per_s": 2.8, "isochoric_heat_capacity_MJ_per_m3_K": 2.02, "heat_carriers": {"median_free_path_nm": 53, "median_speed_km_per_s": 2.7, "median_lifetime_ps": 18, "percent_of_heat_capacity_that_carries_half_the_heat": 1.3}, "frequency_below_which_heat_is_carried_cm-1": {"50%": 61, "90%": 100}, "percent_of_heat_by_frequency_cm-1": {"0 to 20": 5, "20 to 40": 18, "40 to 60": 26, "60 to 80": 29, "80 to 100": 11, "100 to 120": 6, "over 120": 4}, "percent_of_heat_by_branch": {"1": 34, "2": 28, "3": 23, "4": 4, "5": 2, "6": 1, "7 to 36": 8}, "modes_that_carry_the_most_heat": [{"branch": 3, "at": "q = (1/9, 1/9, 0)", "equivalent_wavevectors": 12, "frequency_cm-1": 42, "speed_km_per_s": 4.8, "lifetime_ps": 26, "percent_of_heat": 4.8}, {"branch": 1, "at": "q = (1/9, 1/9, 0)", "equivalent_wavevectors": 12, "frequency_cm-1": 24, "speed_km_per_s": 2.8, "lifetime_ps": 66, "percent_of_heat": 4.4}, {"branch": 2, "at": "q = (1/9, 1/9, 0)", "equivalent_wavevectors": 12, "frequency_cm-1": 28, "speed_km_per_s": 3.3, "lifetime_ps": 44, "percent_of_heat": 3.9}, {"branch": 3, "at": "q = (1/9, 1/9, 1/9)", "equivalent_wavevectors": 8, "frequency_cm-1": 51, "speed_km_per_s": 4.6, "lifetime_ps": 31, "percent_of_heat": 3.1}, {"branch": 3, "at": "q = (1/9, 0, 0)", "equivalent_wavevectors": 6, "frequency_cm-1": 32, "speed_km_per_s": 5.3, "lifetime_ps": 24, "percent_of_heat": 3.1}, {"branch": 1, "at": "q = (1/9, 0, 0)", "equivalent_wavevectors": 6, "frequency_cm-1": 17, "speed_km_per_s": 2.8, "lifetime_ps": 74, "percent_of_heat": 2.8}, {"branch": 2, "at": "q = (1/9, 0, 0)", "equivalent_wavevectors": 6, "frequency_cm-1": 17, "speed_km_per_s": 2.8, "lifetime_ps": 67, "percent_of_heat": 2.6}, {"branch": 3, "at": "q = (2/9, 1/9, 1/9)", "equivalent_wavevectors": 24, "frequency_cm-1": 70, "speed_km_per_s": 4.0, "lifetime_ps": 12, "percent_of_heat": 2.3}], "heat_capacity_weighted_anharmonic_linewidth_percent_of_frequency": 1.3, "cubic_forces_at_classical_thermal_displacements_percent_of_harmonic": 23, "four_phonon_percent_of_heat_carrying_phonons_scattering": 6, "tunnelling_percent_of_conductivity": 2}, "structure": {"cell": {"a": 6.223}, "sites": [["Cr", "4a", 0.0225, 0.0225, 0.0225], ["Sb", "4a", 0.3796, 0.3796, 0.3796], ["S", "4a", 0.6128, 0.6128, 0.6128]], "relaxed_in": "r²SCAN", "starting_structure": "a calculated one from the Alexandria database"}, "ground_state": {"method": "r²SCAN", "program": "dft", "energy_above_hull_meV_per_atom": 143, "magnetic_order": "ferromagnetic"}, "notes_on_the_results": {"notes": ["The conductivity would be 7% higher without four-phonon scattering, and 1% lower in the relaxation-time approximation.", "Our own correction for the longest sound waves, which phono3py's mesh samples poorly, gives 10% of the conductivity.", "The grains' walls are taken to scatter every phonon. The conductivity in grains includes 0.11 W/(m K) of tunnelling, which was calculated again with the walls' scattering added to the modes' widths.", "By the fitted force constants, the lowest optical mode at Γ is 95 cm⁻¹, with 73% of its kinetic energy on Sb and 18% on Cr; and the lowest mode of the waves that double the cell, at X, is 68 cm⁻¹, moving the atoms mostly across the wavevector, with 68% of its kinetic energy on Sb, 21% on Cr and 12% on S. A mode can be low because its atoms are heavy, so these shares needn't show which atom is held most loosely.", "A separate calculation of its harmonic spectrum, by frozen waves, found no imaginary mode at its own wavevectors.", "The remaining notes are on the crystal's structure and ground state.", "Without a U, the gap in r²SCAN of a compound with moments on an open d shell can be several times too narrow."]}, "run_times": {"this_property": ["Drawing of randomly displaced supercells: 1 s on 4 vCPUs (AMD EPYC).", "r²SCAN single point, 94 runs (spin-polarised): from 12 s (36 atoms, 2×2×2 k-mesh) to 2.1 min (60 atoms, 18 k-points) on 16 vCPUs, summing to 55 min.", "PBEsol+U single point, 14 runs (12 atoms, spin-polarised): from 7 s (3×3×3 k-mesh, light settings) to 34 s (54 k-points) on 4 vCPUs (Intel Xeon), summing to 4.6 min.", "PBEsol+U search for the lowest filling of the orbitals, 2 runs (12 atoms, 3×3×3 k-mesh, spin-polarised, light settings): 10 to 35 s each on 4 vCPUs (Intel Xeon).", "PBEsol+U relaxation (12 atoms, 5×5×5 k-mesh, spin-polarised, 5 steps): 24 s on 4 vCPUs (Intel Xeon).", "PBEsol+U single point with band energies, 4 runs (12 atoms, 250 k-points, spin-polarised): from 35 s (bands at 15 k-points) to 60 s (bands at 42 k-points) on 4 vCPUs (Intel Xeon), summing to 3.3 min.", "PBEsol+U DFPT permittivity and Born charges with their ground state (12 atoms, 5×5×5 k-mesh, further k-points of its own for the field's response, spin-polarised): 36 s on 16 vCPUs (Intel Xeon).", "phono3py and FourPhonon, phonon Boltzmann transport with three-phonon scattering and randomly sampled four-phonon processes, after a fit of force constants to given forces (12 atoms, 729 three-phonon q-points): 82 s on 16 vCPUs (Intel Xeon).", "Together these used 16 vCPU-hours."]}}